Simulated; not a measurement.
{"formula": "NaVSi2O6", "space_group": "C2/c", "property": "the elastic constants, and the bulk, shear and Young's moduli", "method": {"name": "small strains, starting from the crystal as relaxed in vdW-DF2", "program": "VASP 6.6.1", "run_in": "vdW-DF2", "as_run": ["VASP strained the relaxed crystal, in vdW-DF2."], "in_general": "The cell is strained slightly along each independent direction, its atoms are relaxed, and the elastic constants are read from the stresses, in the ground state's own method and magnetic order. The moduli are Hill's means for a dense polycrystal at 0 K. They say how a perfect crystal gives at first, and nothing of when it yields or breaks. Our DFT code, VASP or ABINIT gives the forces and stresses, and our own scripts fit the constants to them. Outside our DFT code they also relax the atoms, and they correct VASP's stress for its cutoff."}, "notes": ["VASP strained the relaxed crystal, in vdW-DF2."], "structure": {"cell": {"a": 9.864, "b": 8.86, "c": 5.404, "beta": 106.81}, "sites": [["Na", "4e", 0, 0.2013, 0.25], ["V", "4e", 0, 0.5942, 0.25], ["Si", "8f", 0.2076, 0.0905, 0.7555], ["O", "8f", 0.1178, 0.4187, 0.1496], ["O", "8f", 0.1359, 0.2559, 0.6906], ["O", "8f", 0.1475, 0.0073, 0.9798]], "relaxed_in": "vdW-DF2", "starting_structure": "a measured one from the Crystallography Open Database"}, "values": {"bulk_modulus_in_GPa": 110, "shear_modulus_in_GPa": 67, "Young's_modulus_in_GPa": 167}, "notes_on_the_results": {"notes": ["Elastic constants in GPa (atoms relaxed under strains of about 1%, x along a and y in the plane of a and b): C₁₁ = 203, C₁₂ = 80.0, C₁₃ = 47.9, C₂₂ = 184, C₂₃ = 56.7, C₃₃ = 260, C₄₄ = 62.3, C₅₅ = 45.4, C₆₆ = 88.2, C₁₅ = 14.7, C₂₅ = 16.0, C₃₅ = 13.3, C₄₆ = −3.4.", "A polycrystal, by Hill's mean: bulk modulus 110 GPa, shear modulus 66.8 GPa, Young's modulus 167 GPa, Poisson's ratio 0.25."]}, "run_times": {"this_calculation": ["The learned potential PET-OMat, finite-difference Hessian to precondition DFT's relaxation, 9 runs (20 atoms): 12 to 14 s each on 4 vCPUs (AMD EPYC), summing to 1.9 min.", "VASP, vdW-DF2 relaxation in a fixed cell for the elastic constants, 9 runs (20 atoms, 288 k-points, spin-polarised): from 12 min (2 steps) to 44 min (4 steps) on 32 vCPUs, summing to 3.7 h.", "VASP, vdW-DF2 single point for the elastic constants (20 atoms, 288 k-points, spin-polarised): 7.9 min on 32 vCPUs (Intel Xeon).", "Together these used 122 vCPU-hours."]}}